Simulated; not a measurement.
{"formula": "Ta3MnRu4", "space_group": "Pmmm", "property": "Bader charges", "method": {"name": "r²SCAN, with Bader's analysis of the density", "program": "our DFT code", "known_error": "In our tests on over 100 crystals, our DFT code's and VASP's mean charges of an element differed by 0.01 e in the median, and by about 0.3 e at most, in perchlorates, where our DFT code's match a calculation with all the electrons."}, "notes": ["Sites are numbered by element in the order of the structure's list, and are given only where an element's atoms differ by 0.05 e or more.", "A Bader charge is not an oxidation state: in a salt it's usually smaller, and in an alloy it also counts how the atoms share the space.", "Our own script averages the atoms' charges, and gives any maximum of the density on a bond between two like atoms of a non-metal or metalloid to those atoms.", "Electrons between the atoms, as in an electride, count as an atom's unless the density has a maximum there.", "The values leave out spin–orbit coupling.", "The remaining notes are on the crystal's structure and ground state.", "r²SCAN can give a metal moments that are too large, or that the real one lacks, and can choose the wrong order."], "values": {"mean_charges_e": {"Ta": 1.28, "Mn": 0.68, "Ru": -1.13}, "charges_of_unlike_sites_e": {"Ru1": -1.17, "Ru2": -1.09, "Ru3": -1.13}, "mean_basin_volumes_Å3": {"Ta": 13.1, "Mn": 11.1, "Ru": 18.0}}, "structure": {"cell": {"a": 3.196, "b": 4.386, "c": 8.735}, "sites": [["Ta", "1a", 0, 0, 0], ["Ta", "2r", 0, 0.5, 0.2614], ["Mn", "1c", 0, 0, 0.5], ["Ru", "1f", 0.5, 0.5, 0], ["Ru", "1h", 0.5, 0.5, 0.5], ["Ru", "2s", 0.5, 0, 0.2455]], "relaxed_in": "r²SCAN", "starting_structure": "a calculated one from the Alexandria database"}, "ground_state": {"method": "r²SCAN", "program": "our DFT code", "energy_above_hull_meV_per_atom": 5, "magnetic_order": "ferrimagnetic", "kind_of_order_is_decided_in_this_method": false}, "run_times": {"this_property": ["Our DFT code, r²SCAN single point with Bader charges (16 atoms, 352 k-points, spin-polarised): 77 s on 16 vCPUs (AMD EPYC)."]}}